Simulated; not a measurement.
{"step": "Ir(Me-amd)(CO)2* → Ir(CH3NC(CH2)NCH3)(CO)2* + H*", "abbreviations": {"Me-amd": "N,N'-dimethylacetamidinate, C4H9N2"}, "face": "IrSi(011)", "about": "Part of a network of reactions for the thermal atomic layer deposition of IrSi on itself. The slab was cut from the crystal at rev-vdW-DF2's lattice (a = 5.556, b = 3.295, c = 6.265 Å), and is 7.4 Å thick, with its lowest 50% of atoms held and Si outermost. In rev-vdW-DF2 it had the lowest surface energy, by only 1 to 3%, of 38 endings of 9 low-index faces that aren't polar, each in its smallest cell, at chemical potentials midway between those of the film's equilibria with its two neighbouring solids. In rev-vdW-DF2's tests of this slab with Cl, CO and an adatom, a finer k-mesh than the energies' moved an energy of adsorption by up to 0.03 eV (1.6%), and more held layers by 0.07 eV (4.1%), where the percentages are of those energies' mean size.", "method": "Plane-wave PAW DFT in our DFT code. rev-vdW-DF2 made the structures and vibrations, from starts that learned potentials proposed, and r²SCAN+rVV10, optB88-vdW and RPBE are single points on those structures. optB88-vdW is close kin to rev-vdW-DF2, so their agreement shows little, and RPBE has no dispersion, so it binds large fragments too weakly. A star marks what is adsorbed. Each fragment is alone in its cell on a clean face, where a film that grows is crowded and rough. Energies are electronic, with no zero-point energy unless they say so. The slab is Ir48Si48, with its lowest 48 atoms held, in a cell of 1.57 nm² by 25 Å, with a dipole correction. Its k-mesh is 2×2 shifted for structures and 2×2 shifted for energies, which are extrapolated from a Gaussian smearing of 0.2 eV. Each energy had a search for lower electronic states. rev-vdW-DF2's also tested for a magnet, and the other methods have spin only where it found one. Wavenumbers are with the slab held still, so by the reduced mass the stretch of a bond to one of its atoms is too low, by up to about half where that atom is much the lighter. Reactants and products are each at their lowest found, and apart, from runs that aren't among those timed here. For a metal complex that any cycle doses, a whole silane, H2, O2, O3 and N2O, that is only among the forms in which it lands from the gas. Free molecules and solids were relaxed in rev-vdW-DF2 too, in cells and meshes of their own, and each method has one cutoff for them and the slab. Atoms count as bonded within 1.22 times the sum of their covalent radii plus 0.1 Å, and hollows of different stacking aren't told apart.", "search": "The learned potential PET-MAD began 18 scans and 40 guesses with the bonds half made, and refined the lowest, which it also tried at 24 other places. Another learned potential climbed from 32 copies of the lowest tops. DFT tried 4 of the lowest paths, and a lower one may exist. Moves between sites and conformers are taken to be faster than the step. One calculator jumped between all these structures, which is the likely cause of any warning on its trajectory's energy.", "known_errors": ["Against 15 barriers of small molecules on Ru, Rh, Ir and NiAl, derived from measurements (three are those of functionals that match molecular beams, one of them RPBE), the mean absolute error was 0.41 eV (46% of the mean size) in rev-vdW-DF2, 0.50 (55%) in r²SCAN+rVV10, 0.35 (39%) in optB88-vdW and 0.16 (18%) in RPBE. On average rev-vdW-DF2 put the 7 from the gas 0.56 eV (77%) too low, the 5 splittings on the surface 0.29 eV (31%) too low and the 3 recombinations 0.28 eV (22%) too high. In rev-vdW-DF2, 29 differences between them of over 0.2 eV (0.87 on average) were 58% off, and 86% had the right sign. So rev-vdW-DF2 missed our pass mark (0.2 eV and 25%, with differences under 50% off and 85% right in sign). RPBE met it. Trends between faces are barely tested. No measured case had a halogen, a precursor or a large ligand, or was on Mo or a silicide.", "In all 26 whole reactions that were checked against tabulated enthalpies (of metal halides, carbonyls and RuO₄), all four methods put the way from the gaseous precursor to the film too far uphill, by a mean 1.6 to 1.9 eV a molecule (47% to 57% of the mean size). Their spread doesn't show this error, and how it's shared among the steps is unknown.", "A random 162 steps were searched again on PET-MAD alone, about three times as hard and from another seed. In rev-vdW-DF2 its top was over 0.1 eV lower (about 14% of a typical barrier) in 24, and that much higher in 11. Only 10 of the lower ones were converged saddles that lead to the products, and those were at most 0.5 eV lower.", "As a test of the program alone, VASP made r²SCAN+rVV10 single points on the same structures for 1099 steps of smaller fragments without spin. Its barriers differed from our DFT code's by a mean 0.004 eV (0.6% of their mean size), and by at most 0.03."], "outcome": "The top is a saddle that was converged on DFT's forces, with a negative curvature along its mode. DFT relaxations from its two sides gave the structures before and after it. Those could stop at 0.05 eV/Å, so either may be a shelf and no true minimum.", "top_above_the_reactants_eV": {"rev-vdW-DF2": 1.1, "r²SCAN+rVV10": 1.14, "optB88-vdW": 1.15, "RPBE": 1.37, "range": "0.27 eV, 23% of their mean size (0.05 eV without RPBE)"}, "top_above_the_free_molecule_eV": {"rev-vdW-DF2": -2.47, "r²SCAN+rVV10": -3.01, "optB88-vdW": -2.27, "RPBE": -0.06, "range": "2.95 eV, 151% of their mean size (0.74 eV without RPBE)", "signs": "agree"}, "reaction_energy_eV": {"rev-vdW-DF2": 0.12, "r²SCAN+rVV10": -0.03, "optB88-vdW": 0.2, "RPBE": 0.31, "range": "0.34 eV, 206% of their mean size (0.23 eV without RPBE)", "signs": "too near zero to tell"}, "rates": {"about": "By transition-state theory, at kT/h over the highest in free energy of the top and the two sides, with no tunnelling, diffusion or count of equivalent paths. Where two fragments meet, a constant is per site, and is to be multiplied by both coverages. The adsorbate's atoms vibrate harmonically on a rigid slab, with imaginary modes and those under 50 cm⁻¹ raised to that, which understates the entropy of what is loosely bound.", "°C": [200, 300, 400], "forward": {"rev-vdW-DF2_zero_point_change_to_the_top_eV": -0.16, "rev-vdW-DF2_prefactor_over_the_top_at_300_°C_per_s": "4.9e+11", "log10_rate_constant_per_s": {"rev-vdW-DF2": [1.6, 3.4, 4.7], "r²SCAN+rVV10": [1.2, 3.1, 4.4], "optB88-vdW": [1.1, 2.9, 4.3], "RPBE": [-1.2, 1.1, 2.7], "range": [2.8, 2.3, 2.0], "range_without_RPBE": [0.5, 0.5, 0.4]}}, "backward": {"rev-vdW-DF2_zero_point_change_to_the_top_eV": -0.04, "rev-vdW-DF2_prefactor_over_the_top_at_300_°C_per_s": "1.7e+12", "log10_rate_constant_per_s": {"rev-vdW-DF2": [2.3, 4.1, 5.3], "r²SCAN+rVV10": [0.3, 2.4, 3.8], "optB88-vdW": [2.5, 4.2, 5.4], "RPBE": [1.5, 3.3, 4.7], "range": [2.2, 1.8, 1.6], "range_without_RPBE": [2.2, 1.8, 1.6]}}, "from_the_gas": {"about": "Of an ideal gas that is trapped at every collision, and then either leaves or takes this step, on 15 sites a nm².", "collisions_per_site_and_s_at_10_Pa": [4400.0, 4000.0, 3700.0], "log10_chance_per_collision": {"rev-vdW-DF2": [0.0, 0.0, 0.0], "r²SCAN+rVV10": [0.0, 0.0, 0.0], "optB88-vdW": [0.0, 0.0, 0.0], "RPBE": [-7.9, -8.2, -8.3], "range": [7.9, 8.2, 8.3], "range_without_RPBE": [0.0, 0.0, 0.0]}}}, "in_rev-vdW-DF2": {"apart": {"Ir(Me-amd)(CO)2*": "Ir to 3 Ir and 2 Si; N to 1 Si; C to 1 Ir and 1 Si; O to 1 Si", "Ir(CH3NC(CH2)NCH3)(CO)2*": "Ir to 3 Ir and 2 Si; C to 1 Si; N to 1 Si; C to 1 Ir", "H*": "H to 1 Ir"}, "along_the_path": {"before": {"eV_against_the_top_on_the_structures_mesh": -1.09, "parting_C8–H10_Å": 1.1, "bonded": "Ir to 3 Ir and 2 Si; N to 1 Si; C to 1 Ir and 1 Si; O to 1 Si"}, "top": {"eV_against_the_top_on_the_structures_mesh": 0.0, "parting_C8–H10_Å": 1.7, "bonded": "Ir to 3 Ir and 2 Si; N to 1 Si; H to 1 Si; C to 1 Ir and 1 Si; O to 1 Si"}, "after": {"eV_against_the_top_on_the_structures_mesh": -0.44, "parting_C8–H10_Å": 3.28, "bonded": "Ir to 3 Ir and 2 Si; N to 1 Si; H to 1 Si; N to 1 Ir; C to 1 Ir and 1 Si; O to 1 Si"}}, "at_the_top": {"bonds_to_the_slab_Å": {"Ir1–Si(s)": [2.51, 2.85], "Ir1–Ir(s)": [2.82, 2.85, 2.94], "N6–Si(s)": [1.79], "H10–Si(s)": [1.65], "C19–Ir(s)": [1.98], "C19–Si(s)": [2.39], "O20–Si(s)": [1.94]}, "own_bonds_Å": {"C2–N6": 1.47, "N6–C7": 1.39, "C7–C8": 1.4, "Ir1–N12": 2.13, "C7–N12": 1.38, "N12–C13": 1.48, "Ir1–C17": 1.85, "C17–O18": 1.16, "Ir1–C19": 1.97, "C19–O20": 1.27}, "bader_charge_e": -1.6, "bader_charges_e": {"Ir1": 0.37, "C2": 0.33, "N6": -1.39, "C7": 0.82, "C8": -0.06, "N12": -0.99, "C13": 0.3, "C17": 0.94, "O18": -1.1, "C19": 0.55, "O20": -1.24}, "work_function_eV": {"clean": 4.95, "with_it": 4.52}, "d_band_centre_of_the_bonded_atoms_when_clean_eV": -2.12, "largest_move_of_a_slab_atom_Å": 0.19, "wavenumbers_cm-1": "759i 56 67 79 87 99 111 132 157 175 183 225 253 272 281 292 322 361 421 433 449 460 495 505 510 530 590 631 691 723 861 881 922 946 1013 1081 1098 1114 1132 1150 1179 1309 1362 1385 1394 1410 1427 1429 1445 1456 1488 1992 2899 2917 2974 2981 3015 3048 3082 3170", "structure_Å": "Ir1 0.00 0.00 1.19; C2 3.85 -2.32 2.72; H3 3.55 -2.27 3.78; H4 4.94 -2.17 2.64; H5 3.63 -3.33 2.34; N6 3.08 -1.36 1.93; C7 2.92 -0.07 2.42; C8 3.95 0.56 3.12; H9 3.77 1.43 3.75; H10 4.39 1.49 1.77; H11 4.86 0.00 3.32; N12 1.88 0.68 1.92; C13 1.76 2.04 2.50; H14 1.58 1.97 3.58; H15 0.93 2.56 2.01; H16 2.68 2.63 2.32; C17 -1.02 0.15 2.72; O18 -1.65 0.22 3.69; C19 0.25 -1.95 1.07; O20 0.13 -3.04 1.71; Si(s) 0.09 0.36 -1.64; Ir(s) 0.75 -1.87 -0.84; Ir(s) 2.30 0.70 -0.51; Ir(s) -1.87 -0.91 -0.72; Si(s) -1.71 1.44 0.04; Si(s) 3.07 -1.55 0.15; Si(s) 4.38 1.84 0.16; Si(s) 0.50 -4.15 0.16"}}, "run_times": ["a search for a fragment's poses with the learned potential PET-MAD (116 atoms): 2,002 s on 16 vCPUs (Intel Xeon).", "a search for a step's saddles with the learned potential PET-MAD (116 atoms): 1,724 s on 16 vCPUs (AMD EPYC).", "rev-vdW-DF2 search for a saddle and its ends in our DFT code, with the learned potential PET-MAD choosing the steps, 2 runs (116 atoms): 798 to 1,342 s each on 16 vCPUs (AMD EPYC).", "rev-vdW-DF2 relaxation of a slab in our DFT code (96 atoms): 55 s on 16 vCPUs (AMD EPYC).", "rev-vdW-DF2 single point on a slab in our DFT code, with a search for lower electronic states, 3 runs (96 to 116 atoms): 29 to 424 s each on 16 vCPUs (AMD EPYC, Intel Xeon).", "r²SCAN+rVV10 single point on a slab in our DFT code, with a search for lower electronic states, 2 runs (96 to 116 atoms): 116 to 233 s each on 16 vCPUs (AMD EPYC).", "optB88-vdW single point on a slab in our DFT code, with a search for lower electronic states, 2 runs (96 to 116 atoms): 31 to 59 s each on 16 vCPUs (AMD EPYC).", "RPBE single point on a slab in our DFT code, with a search for lower electronic states, 2 runs (96 to 116 atoms): 21 to 42 s each on 16 vCPUs (AMD EPYC).", "searches for saddles and their ends with a learned potential, and not DFT (116 atoms): 11 s on one shared H100.", "rev-vdW-DF2 force constants of an adsorbate by finite differences in our DFT code, 4 runs (116 atoms): 965 to 1,965 s each on 16 vCPUs (AMD EPYC, Intel Xeon)."]}